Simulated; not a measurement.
{"formula": "TlPt2Se3", "space_group": "P-3m1", "property": "core-level binding energy in X-ray photoemission", "of": {"line": "Se 3d5/2"}, "method": {"name": "HSE06 without the valence electrons' spin–orbit coupling, with a core electron taken out of one atom in a supercell of 48 atoms, and the valence electrons relaxed (ΔSCF)", "program": "dft", "known_error": "In our tests without moments, this calculation in HSE06 put 15 measured lines of elements past Ti too low by 0.4 to 2.8 eV, so only differences between one element's crystals should be set against measurements."}, "notes": ["The hole leaves the supercell charged. The DFT code adds 0.12 eV for its periodic images, with the electrons' permittivity of 13.8 to 16.9 that it gives in r²SCAN.", "Counted from the valence band's top, an energy tells as much of that top as of the atom's charge, and a spectrum that is counted from the Fermi level would lie higher.", "The energies are the calculation's own, with no measured line to set their scale. In the supercell, the DFT code's search for a lower state of the electrons was off. Satellites, vibrations and surfaces are left out."], "caution": "The crystal's structure or ground state is in some doubt; see the notes after the results.", "values": {"binding_energy_from_the_valence_band_top_eV": 53.37, "counted_from": "the valence band's top"}, "structure": {"cell": {"a": 7.465, "c": 6.019}, "sites": [["Tl", "2d", "1/3", "2/3", 0.3448], ["Pt", "1a", 0, 0, 0], ["Pt", "3e", 0.5, 0, 0], ["Se", "6i", 0.1695, 0.8305, 0.7916]], "relaxed_in": "r²SCAN", "starting_structure": "a calculated one from the Materials Project"}, "ground_state": {"method": "r²SCAN", "program": "dft", "energy_above_hull_meV_per_atom": 0, "magnetic_order": "none"}, "notes_on_the_results": {"notes": ["The same calculation in plain r²SCAN gives 54.47 eV. Part of that difference is the core's own, and alike in all of the element's crystals.", "The remaining notes are on the crystal's structure and ground state.", "Without spin–orbit coupling, a narrow gap in r²SCAN of a compound of Sb, Te, Hg or Tl can be too wide as well as too narrow."]}, "run_times": {"this_property": ["HSE06 single point (12 atoms, 36 k-points): 22 s on 16 vCPUs (AMD EPYC).", "r²SCAN DFPT permittivity and Born charges with their ground state (12 atoms, 150 k-points, 288-point k-mesh for the density and further k-points of its own for the field's response): 98 s on 16 vCPUs (AMD EPYC).", "pydefect, image-charge correction: 2 s on 4 vCPUs (AMD EPYC).", "HSE06 ΔSCF core-level binding energy from a ground state and a spin-polarised core-hole run (48 atoms, 9 k-points): 55 min on 32 vCPUs (Intel Xeon).", "r²SCAN single point (12 atoms, 36 k-points): 12 s on 4 vCPUs (AMD EPYC).", "r²SCAN ΔSCF core-level binding energy from a ground state and a spin-polarised core-hole run (48 atoms, 9 k-points): 2.8 min on 16 vCPUs (AMD EPYC).", "Together these used 31 vCPU-hours."]}}